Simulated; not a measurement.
{"formula": "CsK2CuO2", "space_group": "I4/mmm", "property": "electric field gradients and quadrupole couplings", "method": {"name": "r²SCAN", "program": "dft", "known_error": "In our tests on 74 crystals, 83 quadrupole couplings of various elements lay typically 10% from the measured ones, and within 25% four times in five, though small ones can be far off."}, "notes": ["The gradients are for atoms at rest. Vzz is the tensor's principal value of largest size. A coupling is the size of eQVzz/h, for the isotope's tabulated quadrupole moment Q (Stone, IAEA, INDC(NDS)-0833, 2021).", "The remaining notes are on the crystal's structure and ground state.", "r²SCAN binds monovalent Cu in oxides too weakly against divalent Cu and the metal, by about 0.1 eV for each Cu atom in our test against measurement. So it makes Cu₂O unstable against CuO and Cu, though the real one is stable.", "r²SCAN puts Cu's and Ag's filled d levels too high, so such a compound's gap is typically 0.8 to 1.5 eV too narrow, and can close."], "caution": "The crystal's structure or ground state is in some doubt; see the notes after the results.", "structure": {"cell": {"a": 5.274, "c": 9.666}, "sites": [["Cs", "2a", 0, 0, 0], ["K", "4d", 0, 0.5, 0.25], ["Cu", "2b", 0, 0, 0.5], ["O", "4e", 0, 0, 0.3155]], "relaxed_in": "r²SCAN", "starting_structure": "a calculated one, made by putting other elements into a structure from the Materials Project or the Crystallography Open Database and relaxing it with the learned potential PET-OMat"}, "values": {"sites": {"Cs": {"Vzz_1e21_V_per_m2": -13.0, "asymmetry": 0.0, "isotope": "133Cs", "quadrupole_coupling_size_MHz": 1.08, "highest_NQR_line_MHz": 0.232}, "K": {"Vzz_1e21_V_per_m2": 5.89, "asymmetry": 0.0, "isotope": "39K", "quadrupole_coupling_size_MHz": 8.59, "highest_NQR_line_MHz": 4.3}, "Cu": {"Vzz_1e21_V_per_m2": -10.1, "asymmetry": 0.0, "Vzz_axis": "along c (towards a neighbouring O)", "isotope": "63Cu", "quadrupole_coupling_size_MHz": 53.7, "highest_NQR_line_MHz": 26.9}, "O": {"Vzz_1e21_V_per_m2": 5.44, "asymmetry": 0.0, "isotope": "17O", "quadrupole_coupling_size_MHz": 3.37, "highest_NQR_line_MHz": 1.01}}}, "ground_state": {"method": "r²SCAN", "program": "dft", "energy_above_hull_meV_per_atom": 14, "magnetic_order": "none"}, "notes_on_the_results": {"notes": ["By Löwdin's projections, Cu's d orbitals hold 9.53 electrons, and dxy + dx²−y² − (dxz + dyz)/2 − dz² is +0.39, with z along the axis of Vzz. These counts move charge from anions to cations, so they compare only between sites with like neighbours, and to about 0.03 electron. A positive imbalance makes Vzz more positive, but uneven p orbitals, which aren't counted, often outweigh it.", "The remaining notes are on the crystal's structure and ground state.", "The crystal's relaxation began in space group I4mm with 6 atoms in the primitive cell, and ended within 0.03 Å of the higher symmetry of space group I4/mmm.", "The crystal lies 14 meV per atom above another structure of this formula, one from our own calculations in space group Pnma."]}, "run_times": {"this_property": ["r²SCAN single point with electric field gradients (6 atoms, 288 k-points): 11 s on 4 vCPUs (Intel Xeon).", "r²SCAN single point (6 atoms, 288 k-points): 17 s on 4 vCPUs (Intel Xeon).", "Together these used 1.9 vCPU-minutes."]}}